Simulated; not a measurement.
{"formula": "ZnTa2O6", "space_group": "Pbcn", "property": "point defect", "of": {"defect": "interstitial O"}, "method": {"name": "r²SCAN supercell at one k-point, searched from several starting structures in PBEsol, relaxed in VASP, given its energies by single points in our DFT code, corrected for its size, and set against HSE06's band edges", "program": "VASP 6.6.1 for the supercells' structures, with our DFT code for their energies, our DFT code for the band edges and the permittivity, and pydefect 0.10.1 for the correction", "known_error": "This sort of defect wasn't checked systematically, but donors' levels deeper than 0.1 eV were 0.4 eV from measured ones on average, and anion vacancies' 0.6 eV; formation energies were 0.5 eV off for Schottky and Frenkel pairs, nearly all in halides, and a like calculation of neutral oxygen vacancies was 0.8 eV off. All those tests but the oxygen vacancies' had VASP's energies for the supercells, and not our DFT code's. The cells weren't relaxed again in our DFT code, which would usually change the energies only slightly. A capture's relaxation and emission peak are more sensitive to that."}, "notes": ["Charges from +4 to −2 were calculated, in a supercell of 144 atoms whose images lie 10.1 Å apart. There, at one mean-value k-point, away from Γ, VASP relaxed 25 defect structures with PBEsol, and then, with r²SCAN, the best at each charge that the defect held. A relaxation stops, often at its first step in the second functional, once it is predicted to gain under 4 meV more in the first or 8 meV in the second, and that gain is counted. One that runs out of steps may have up to 50 meV left. The size correction (after Kumagai and Oba) uses a static permittivity of 27 to 52 by axis.", "The remaining notes are on the crystal's structure and ground state.", "In a wide-gap oxide of Ti, V, Nb, Ta, Mo or W, the gap in r²SCAN is typically 0 to 15% below the measured edge of absorption, by our tests."], "caution": "Some of these results are doubtful; see the notes after them.", "values": {"host_band_gap_eV": 4.65, "stable_charges": [3, 2, 1, 0, -2], "further_charges_may_be_stable": true, "transition_levels": [{"charges": "+3/+2", "above_valence_band_eV": 0.98, "below_conduction_band_eV": 3.67}, {"charges": "+2/+1", "above_valence_band_eV": 1.03, "below_conduction_band_eV": 3.62}, {"charges": "+1/0", "above_valence_band_eV": 1.46, "below_conduction_band_eV": 3.19}, {"charges": "0/-2", "above_valence_band_eV": 2.79, "below_conduction_band_eV": 1.86}], "formation_energy_with_fermi_level_at_valence_band_top_eV": {"+3": -0.41, "+2": 0.57, "+1": 1.61, "0": 3.07, "-1": 6.22, "-2": 8.66}, "formation_energy_with_fermi_level_in_mid_gap_eV": 3.07, "growth_for_these_energies": {"favours_the_defect": "most", "chemical_potentials_from_elements_at_0_K_eV": {"O": -1.1}, "in_equilibrium_with": ["O₂ gas at 1000 K and 1 bar"]}, "opposite_growth": {"chemical_potentials_from_elements_at_0_K_eV": {"O": -3.51}, "in_equilibrium_with": ["elemental Zn", "solid Ta₂O₅ (structure by analogy)"], "adds_to_formation_energy_eV": 2.41}, "unpaired_electrons": {"+3": 1, "+2": null, "+1": 1, "0": 0, "-2": 0}, "capture_of_a_carrier": {"charge_before": -2, "captures": "hole", "zero_phonon_line_eV": 2.44, "relaxation_energy_eV": null, "mean_phonon_energy_meV": null, "huang_rhys_factor": null, "classical_barrier_to_nonradiative_capture_eV": null, "emission_peak_if_radiative_eV": null, "emission_width_at_300_K_eV": null}}, "structure": {"cell": {"a": 4.707, "b": 17.119, "c": 5.059}, "sites": [["Zn", "4c", 0, 0.1022, 0.25], ["Ta", "4c", 0, 0.444, 0.25], ["Ta", "4c", 0, 0.7802, 0.25], ["O", "8d", 0.2187, 0.4646, 0.5719], ["O", "8d", 0.2299, 0.1286, 0.5987], ["O", "8d", 0.239, 0.2106, 0.0738]], "relaxed_in": "r²SCAN", "starting_structure": "a measured one from the Crystallography Open Database"}, "ground_state": {"method": "r²SCAN", "program": "our DFT code", "energy_above_hull_meV_per_atom": 0, "magnetic_order": "none"}, "notes_on_the_results": {"notes": ["Aligned by the mean electrostatic potential, HSE06's valence-band top lies 0.80 eV below r²SCAN's, and its conduction-band bottom 0.35 eV above r²SCAN's, whose gap is 3.50 eV with the supercell's settings. These values leave out spin–orbit coupling, which narrows the ground state's gap by 0.09 eV. Unless it is said below, a deep level stays put while those edges move, so its depth changes by that edge's shift.", "The formation energies and levels are from single points in our DFT code with r²SCAN, at the same k-point, on the structures that VASP relaxed: the perfect cell's and the defect's at charges of +4, +3, +2, +1, 0, −1 and −2, and also as the trapped hole distorts it. The elements' energies are our DFT code's too, as the chemical potentials are. The structures, the spins, the orbitals that decide which states count and the relaxation that follows a capture are VASP's. So are r²SCAN's own gap and band edges above, and the energy by which the perfect crystal traps a carrier, which therefore compares only roughly with the energies here.", "The level (0/−2) takes more than one electron at once (negative U), and there the charge −1 lies 0.35 eV higher. It isn't clear whether one of its orbitals shifts with a band edge from r²SCAN to HSE06, which leaves its level (+4/+3) unsettled.", "At a charge of −2, it has 1 Zn at 1.97 Å, 2 Ta at 2.01 to 2.06 Å and 3 O at 2.24 to 2.28 Å. At a charge of 0, it has 1 O at 1.47 Å. At a charge of +1, with one unpaired electron and 75% of the atoms' spin on two O, it has 1 O at 1.36 Å. At a charge of +2, it has 2 O at 1.43 to 1.50 Å. At a charge of +3, with one unpaired electron and 73% of the atoms' spin on three O, it has 2 O at 1.35 to 1.39 Å.", "From its element at 0 K, whatever else that would form, it costs 1.10 eV less.", "At a charge of −2 the defect can capture a hole from the valence-band top, which frees 2.44 eV. The energy that the atoms then give to phonons is uncertain, since before they move the captured carrier may lie partly in a band, so it isn't given, and nor is what follows from it. Any error in HSE06's gap passes into these energies. This capture is at the level (−1/−2), 2.44 eV above the valence-band top and 2.21 eV below the conduction-band bottom. That isn't among the levels above, since the state at a charge of −1 misses being stable by 0.35 eV where it comes nearest. In that state, with one unpaired electron and 86% of the atoms' spin on two O, it has 1 O at 1.93 Å, 1 Zn at 2.04 Å and 2 Ta at 2.07 to 2.18 Å, and one O atom has moved 0.9 Å away from it. The hole is taken from its band's edge, though by this method it first traps itself in this crystal, by 0.67 eV, which would lower the zero-phonon line by as much.", "The spin isn't settled, since with two unpaired electrons the charge of +2 lies only about 0.14 eV higher than with none.", "The energy at a charge of +4 turns on whether one of its orbitals shifts with a band edge from r²SCAN to HSE06, so neither that nor its levels are settled. Whether a charge more positive than +3 is stable isn't known, since that turns on an energy that this method can't give.", "These numbers aren't settled, and are only for information. With the Fermi level at the valence-band top, the formation energy came out at −0.42 eV at a charge of +4. Counted from the valence-band top, the runs put the level (+4/+3) at 0.01 eV.", "O₂ is taken as no richer than at 1000 K and 1 bar, and all else is at 0 K. With the Fermi level less than 0.14 eV above the valence-band top, or less than 0.32 eV below the conduction-band bottom, its energy is below zero, so it would form until it had pushed the Fermi level back.", "The charge +2 is stable by only 0.03 eV, which is within this method's error, so it may not be stable at all. Each charge's spin was chosen at a k-point that splits degenerate levels, and in PBEsol unless another came close there, so a higher one may be the true one. Only its likeliest places were calculated, so a lower one may have been missed. Only the nearest neighbours are listed, so longer bonds may be left out. In such a compound of Ta, HSE06's gap may be too wide as well as too narrow, and the levels' depths err with it. The edges' error also passes into the formation energies of charged states, and of those with a shallow or localised carrier."]}, "run_times": {"this_property": ["Our DFT code, r²SCAN single point, 10 runs: from 17 s (36 atoms, 24 k-points) to 4.4 min (145 atoms, 1 k-point, spin-polarised, charged cell) on 4 vCPUs, summing to 22 min.", "Our DFT code, HSE06 single point with band energies (36 atoms, 18 k-points, bands at 5 k-points): 3.6 min on 16 vCPUs (AMD EPYC).", "Our DFT code, r²SCAN single point with band energies (36 atoms, 50 k-points, bands at 4 k-points): 11 s on 16 vCPUs (AMD EPYC).", "Our DFT code, r²SCAN single point with band energies (36 atoms, 50 k-points, bands at 14 k-points): 35 s on 4 vCPUs (Intel Xeon).", "Our DFT code, r²SCAN DFPT Γ-point phonons, permittivity and Born charges with their ground state (36 atoms, 24 k-points, further k-points of its own for the field's response): 2.3 min on 16 vCPUs (AMD EPYC).", "pydefect, finite-size charge corrections, 37 runs: 2 to 15 s each on 4 vCPUs, summing to 2.8 min.", "Its runs, timed or not, include those on the perfect crystal, and any on an element, but not those behind its hull of competing phases."]}}